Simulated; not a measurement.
{"formula": "MgZr4Ru5", "space_group": "P4/mmm", "property": "plasma frequency and Fermi velocity", "method": {"name": "r²SCAN", "program": "The DFT code and BoltzTraP2 26.3.1", "known_error": "In our tests on 28 metals, its plasma frequencies missed the measured ones by 13% in the median and were mostly too high, most of all in the magnets Fe and FeSn, at 1.7 and 2.6 times the measured."}, "notes": ["BoltzTraP2 interpolated the bands from 795 irreducible k-points. The sums over the Fermi surface are at 300 K, without spin–orbit coupling. The plasma frequency is Drude's, unscreened. All electrons are taken to have one mean free path λ, which isn't calculated. Correlations that make electrons heavier are left out."], "structure": {"cell": {"a": 3.248, "c": 16.02}, "sites": [["Mg", "1a", 0, 0, 0], ["Zr", "2g", 0, 0, 0.1905], ["Zr", "2g", 0, 0, 0.3969], ["Ru", "1d", 0.5, 0.5, 0.5], ["Ru", "2h", 0.5, 0.5, 0.0997], ["Ru", "2h", 0.5, 0.5, 0.2989]], "relaxed_in": "r²SCAN", "starting_structure": "a calculated one from the Alexandria database"}, "values": {"plasma_frequency_eV": 4.82, "rms_fermi_velocity_1e5_m_per_s": 6.42, "resistivity_times_mean_free_path_1e-16_ohm_m2": 14.7, "lowest_plasma_frequency_eV": 4.45, "highest_plasma_frequency_eV": 4.99, "resistivity_times_mean_free_path_along_best_axis_1e-16_ohm_m2": 13.8, "resistivity_times_mean_free_path_along_worst_axis_1e-16_ohm_m2": 16.8}, "ground_state": {"method": "r²SCAN", "program": "dft", "energy_above_hull_meV_per_atom": 32, "magnetic_order": "none"}, "notes_on_the_results": {"notes": ["The plasma frequency is 4.99 eV in the ab plane and 4.45 along c, with a root mean square of 4.82. On their own k-mesh, these sums have 0.36 states per eV and atom at the Fermi level.", "The resistivity times λ is 13.8 × 10⁻¹⁶ Ω m² in the ab plane and 16.8 along c, with a harmonic mean of 14.7."]}, "run_times": {"this_property": ["r²SCAN single point with band energies (10 atoms, 288 k-points, bands at 56 k-points): 16 s on 4 vCPUs (Intel Xeon).", "r²SCAN single point with band energies, 6 runs (10 atoms, 288 k-points): from 8 s (bands at 128 k-points) to 21 s (bands at 320 k-points) on 16 vCPUs (AMD EPYC), summing to 98 s.", "BoltzTraP2, band interpolation and Boltzmann transport, 4 runs (10 atoms, 10 bands): from 6 s (56 irreducible k-points) to 11 s (795 irreducible k-points) on 4 vCPUs (AMD EPYC), summing to 35 s.", "Together these used 30 vCPU-minutes."]}}